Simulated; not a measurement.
{"formula": "CaPdAl4", "space_group": "Cmcm", "property": "Bader charges", "method": {"name": "r²SCAN, with Bader's analysis of the density", "program": "our DFT code", "known_error": "In our tests on over 100 crystals, our DFT code's and VASP's mean charges of an element differed by 0.01 e in the median, and by about 0.3 e at most, in perchlorates, where our DFT code's match a calculation with all the electrons."}, "notes": ["Sites are numbered by element in the order of the structure's list, and are given only where an element's atoms differ by 0.05 e or more.", "A Bader charge is not an oxidation state: in a salt it's usually smaller, and in an alloy it also counts how the atoms share the space.", "Our own script averages the atoms' charges, and gives any maximum of the density on a bond between two like atoms of a non-metal or metalloid to those atoms.", "Electrons between the atoms, as in an electride, count as an atom's unless the density has a maximum there."], "values": {"mean_charges_e": {"Ca": 1.31, "Pd": -3.52, "Al": 0.55}, "charges_of_unlike_sites_e": {"Al1": -0.39, "Al2": 0.35, "Al3": 1.13}, "mean_basin_volumes_Å3": {"Ca": 13.6, "Pd": 33.0, "Al": 16.4}}, "structure": {"cell": {"a": 4.181, "b": 15.718, "c": 6.814}, "sites": [["Ca", "4c", 0, 0.3788, 0.25], ["Pd", "4c", 0, 0.7262, 0.25], ["Al", "4a", 0, 0, 0], ["Al", "4c", 0, 0.5711, 0.25], ["Al", "8f", 0, 0.183, 0.0541]], "relaxed_in": "r²SCAN", "starting_structure": "a calculated one from the Alexandria database"}, "ground_state": {"method": "r²SCAN", "program": "our DFT code", "energy_above_hull_meV_per_atom": 64, "magnetic_order": "none"}, "run_times": {"this_property": ["Our DFT code, r²SCAN single point with Bader charges (12 atoms, 384 k-points): 29 s on 4 vCPUs (AMD EPYC)."]}}